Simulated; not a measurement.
{"formula": "Mo3Al8", "space_group": "C2/m", "property": "a calculation that gave no result", "of": {"calculation": "the Boltzmann equation for a metal", "settings": {"spin-orbit": false, "functional": "r2SCAN"}}, "method": {"name": "An attempt at harmonic phonons and their coupling to the electrons by linear response in r²SCAN, without spin–orbit coupling, and then at the Boltzmann equation", "program": "dft"}, "caution": "The crystal's structure or ground state is in some doubt; see the notes after the results.", "structure": {"cell": {"a": 9.174, "b": 3.632, "c": 10.027, "beta": 100.9}, "sites": [["Mo", "2a", 0, 0, 0], ["Mo", "4i", 0.0947, 0, 0.6595], ["Al", "4i", 0.1865, 0, 0.2777], ["Al", "4i", 0.2723, 0, 0.9098], ["Al", "4i", 0.3681, 0, 0.5418], ["Al", "4i", 0.4604, 0, 0.1795]], "relaxed_in": "r²SCAN", "starting_structure": "a calculated one from the Materials Project"}, "ground_state": {"method": "r²SCAN", "program": "dft", "energy_above_hull_meV_per_atom": 0, "magnetic_order": "none"}, "notes_on_the_results": {"notes": ["It was stopped before it finished.", "The remaining notes are on the crystal's structure and ground state.", "The ground state's bands, in r²SCAN, touch or overlap only slightly, and that functional can close a real gap."]}, "run_times": {"this_calculation": ["r²SCAN single point (11 atoms, 80 k-points): 5 s on 4 vCPUs (AMD EPYC).", "r²SCAN single point (11 atoms, 540 k-points): 8 s on 16 vCPUs (AMD EPYC).", "r²SCAN relaxation (11 atoms, 240 k-points, 2 steps): 8 s on 16 vCPUs (AMD EPYC).", "r²SCAN DFPT electron–phonon coupling with its ground state, Boltzmann resistivity and Eliashberg equations, unfinished (11 atoms, 324 k-points, 12-point q-mesh): 20 h on 60 vCPUs (Intel Xeon).", "Together these used 1200 vCPU-hours."]}}